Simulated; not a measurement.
{"material": "amorphous Hf₅₀Zr₃₆Mg₁₄ oxide", "family": "amorphous high-κ oxides", "design": {"base": "Hf", "second": "Mg", "second_percent": 14, "third": "Zr", "third_percent": 36, "fourth": null, "fourth_percent": 0, "nitrogen": 0}, "nominal_atomic_percent": {"Hf": 17.48, "Mg": 4.9, "O": 65.03, "Zr": 12.59}, "method": "The learned potential PET-MAD-S 1.6 cooled 6 melts of about 102 atoms (starting temperature 4000 to 4500 K) at 89 to 280 K/ps, with its pressure corrected to DFT's, to 45% of their starting temperature, and then to 300 K in a few ps. r²SCAN+rVV10 then relaxed each glass's atoms and volume at 0 K. Springs kept the hot anions from pairing. So fast a quench leaves more disorder than a real glass has, and the composition may really crystallise or unmix. VASP then calculated the cells in r²SCAN+rVV10 at one k-point, without spin. A cell counts as relaxed if no force is over 0.15 eV/Å. A learned potential proposes how the ions follow a strain or a field, and directions in which it slides are pinned. That can leave one cell's modulus a fifth too high. The moduli are Voigt's averages, an upper bound. Neighbours are counted within 1.32 times the cation's usual distance to its three nearest anions, and their means are over the cations. The mean bond length averages each kind of bond's median. The formation energy is from the elements' crystals and molecules, whose runs had their own cutoff and k-meshes, with no correction. The electrons' responses are plain r²SCAN's. The spectrum is of independent electrons on a finer mesh, with the empty bands raised by HSE06's shift. Tauc's line is fitted where α is 30,000 to 200,000 per cm, and no gap is given where it ends well below the cells' lowest transitions. The index is at 633 nm, from ε∞ in a finite field, with that spectrum's dispersion.", "check_against_measurements": {"summary": "Against measurements on dense films and bulk glasses of oxides and oxynitrides, this method's mean error, and its root-mean-square error in a change, were: density 1% low and 5% (45 cases); Young's modulus 18% low and 21% (29 cases); index 1% high and 3% (34 cases); dielectric constant κ 3% low and 37% (76 cases); Tauc gap 13% low and 23% (31 cases, and 1 with no value). Over amorphous materials of all sorts, they were 1% high and 2% for 50 bond lengths, and 1% high and 13% for 53 coordination numbers. No formation energy or thermal conductivity was compared.", "properties": {"density": {"bar": "met", "least_change_taken_as_resolved": "12%"}, "Young's modulus": {"bar": "missed, with an error in a change of 21% (23% among films), against a bar of 11% and 64% for predicting no change", "least_change_taken_as_resolved": "26%"}, "refractive index": {"bar": "missed, with an error in a change of 4.1% among films, against a bar of 3.5% and 19% for predicting no change", "least_change_taken_as_resolved": "7%"}, "dielectric constant κ": {"bar": "missed, with an error in a change of 37% (45% among films), against a bar of 15% and 90% for predicting no change", "least_change_taken_as_resolved": "57%"}, "Tauc gap": {"bar": "missed, with an error in a change of 23%, against a bar of 9% and 39% for predicting no change", "least_change_taken_as_resolved": "26%"}, "mean bond length": {"bar": "missed, with an error in a change of 2.7% among films, against a bar of 2% and 22% for predicting no change", "least_change_taken_as_resolved": "4%"}, "mean coordination number": {"bar": "missed, with an error in a change of 13% (15% among films), against a bar of 10% and 69% for predicting no change", "least_change_taken_as_resolved": "17%"}}}, "known_limit": "In the comparison with measurements, five of nine films with much La or Zr had a calculated κ of 1.6 to 1.8 times the measured one, though two of LaLuO₃ had a third too little. So a rise in κ that comes from adding either may not be real.", "density_g_per_cm3": {"mean": 7.344, "standard_error": 0.088, "cells": 6}, "youngs_modulus_gpa": {"mean": 139.872, "standard_error": 4.875, "cells": 6}, "refractive_index": {"mean": 2.083, "standard_error": 0.015, "cells": 4}, "static_dielectric_constant": {"mean": 19.156, "standard_error": 0.585, "cells": 4}, "tauc_gap_ev": {"mean": 5.363, "standard_error": 0.01, "cells": 4}, "mean_coordination": {"mean": 6.243, "standard_error": 0.047, "cells": 6}, "mean_bond_length_angstrom": {"mean": 2.105, "standard_error": 0.003, "cells": 6}, "formation_energy_ev_per_atom": {"mean": -3.619, "standard_error": 0.004, "cells": 6}, "reuss_lower_bound_on_youngs_modulus_gpa": 122.112, "neighbours": {"Hf": {"O": {"number": 6.318, "median_distance_angstrom": 2.1}}, "Mg": {"O": {"number": 5.4, "median_distance_angstrom": 2.047}}, "O": {"Hf": {"number": 1.698, "median_distance_angstrom": 2.1}, "Mg": {"number": 0.407, "median_distance_angstrom": 2.047}, "Zr": {"number": 1.251, "median_distance_angstrom": 2.131}}, "Zr": {"O": {"number": 6.468, "median_distance_angstrom": 2.131}}}, "spectrum": {"note": "Near and below the gap it includes the defect states that so fast a quench leaves.", "photon_energy_ev": [4.4, 4.9, 5.4, 5.9, 6.4, 6.9, 7.4, 7.9, 8.4], "epsilon_2": [0.0, 0.0, 0.043, 0.472, 1.624, 3.126, 4.512, 5.274, 5.511]}, "notes_on_the_results": {"remarks": ["1 of the 6 melts showed Bragg peaks at first, and ended amorphous only when cooled again, faster.", "HSE06's highest filled and lowest empty levels at Γ, which may be a defect's, lie 5.40, 5.29, 5.17, 5.24 eV apart in the cells. It puts the six levels on each side of the gap 1.13 eV further apart, on average, than r²SCAN does.", "Tauc's line is fitted to the cells' mean r²SCAN spectrum of independent electrons, raised by that much, where α is 30,000 to 200,000 cm⁻¹. α first reaches 10,000 cm⁻¹ at 5.55 eV and 100,000 cm⁻¹ at 6.15 eV.", "The cells' own indices are 2.119, 2.061, 2.098, 2.055, and those cells' mean density is 7.288 g/cm³."]}, "run_times": ["melt and quench on the learned potential PET-MAD-S 1.6 (with VASP's single points, to correct its pressure), 6 runs (97 to 103 atoms): 5,997 to 11,158 s each on 4 vCPUs (AMD EPYC).", "r²SCAN+rVV10 relaxation in VASP, 6 runs (97 to 103 atoms): 343 to 648 s each on 16 vCPUs (AMD EPYC).", "r²SCAN response to a field in VASP, 4 runs (103 atoms): 1,834 to 3,038 s each on 16 vCPUs (AMD EPYC).", "r²SCAN+rVV10 force constants in VASP, 4 runs (103 atoms): 743 to 3,502 s each on 16 vCPUs (AMD EPYC).", "r²SCAN+rVV10 elastic constants in VASP, 6 runs (97 to 103 atoms): 1,014 to 1,824 s each on 16 vCPUs (AMD EPYC).", "HSE06 levels in VASP, 4 runs (103 atoms): 287 to 367 s each on 16 vCPUs (AMD EPYC).", "r²SCAN optical spectrum in VASP, 4 runs (103 atoms): 700 to 1,117 s each on 16 vCPUs (AMD EPYC)."]}